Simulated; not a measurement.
{"step": "acac* → CH3CCHC(CH3)O* + O*", "abbreviations": {"acac": "acetylacetonate, C5H7O2"}, "face": "η₂-CuAl(001)", "about": "Part of a network of reactions for the thermal atomic layer deposition of CuAl on itself. The slab was cut from the crystal at rev-vdW-DF2's lattice (a = 12.064, b = 4.085, c = 6.914 Å), and is 11.3 Å thick, with its lowest 70% of atoms held and Al and Cu outermost. That cell is monoclinic, with β = 124.9°. In rev-vdW-DF2 it had the lowest surface energy of 43 endings of 6 low-index faces that aren't polar, each in its smallest cell, at chemical potentials midway between those of the film's equilibria with its two neighbouring solids. In rev-vdW-DF2's tests of this slab with Cl, CO and an adatom, a finer k-mesh than the energies' moved an energy of adsorption by up to 0.02 eV (1.6%), a wider cell (where the site was the same) by 0.01 eV (1.1%), and more held layers by 0.05 eV (3.6%), where the percentages are of those energies' mean size. The film is taken to be this form of the crystal, though it may grow in another, or be amorphous.", "method": "Plane-wave PAW DFT in our DFT code. rev-vdW-DF2 made the structures and vibrations, from starts that learned potentials proposed, and r²SCAN+rVV10, optB88-vdW and RPBE are single points on those structures. optB88-vdW is close kin to rev-vdW-DF2, so their agreement shows little, and RPBE has no dispersion, so it binds large fragments too weakly. A star marks what is adsorbed. Each fragment is alone in its cell on a clean face, where a film that grows is crowded and rough. Energies are electronic, with no zero-point energy unless they say so. The slab is Al60Cu55, with its lowest 80 atoms held, in a cell of 1.23 nm² by 30 Å, with a dipole correction. Its k-mesh is 2×2 shifted for structures and 3×3 shifted for energies, which are extrapolated from a Gaussian smearing of 0.2 eV. Each energy had a search for lower electronic states. rev-vdW-DF2's also tested for a magnet, and the other methods have spin only where it found one. Wavenumbers are with the slab held still, so by the reduced mass the stretch of a bond to one of its atoms is too low, by up to about half where that atom is much the lighter. Reactants and products are each at their lowest found, and apart, from runs that aren't among those timed here. Atoms count as bonded within 1.22 times the sum of their covalent radii plus 0.1 Å, and hollows of different stacking aren't told apart.", "search": "The learned potential PET-MAD began 18 scans and 40 guesses with the bonds half made, and refined the lowest, which it also tried at 24 other places. Another learned potential climbed from 32 copies of the lowest tops. DFT tried 1 of the lowest paths, and a lower one may exist. Moves between sites and conformers are taken to be faster than the step. One calculator jumped between all these structures, which is the likely cause of any warning on its trajectory's energy.", "known_errors": ["Against 15 barriers of small molecules on Ru, Rh, Ir and NiAl, derived from measurements (three are those of functionals that match molecular beams, one of them RPBE), the mean absolute error was 0.41 eV (46% of the mean size) in rev-vdW-DF2, 0.50 (55%) in r²SCAN+rVV10, 0.35 (39%) in optB88-vdW and 0.16 (18%) in RPBE. On average rev-vdW-DF2 put the 7 from the gas 0.56 eV (77%) too low, the 5 splittings on the surface 0.29 eV (31%) too low and the 3 recombinations 0.28 eV (22%) too high. In rev-vdW-DF2, 29 differences between them of over 0.2 eV (0.87 on average) were 58% off, and 86% had the right sign. So rev-vdW-DF2 missed our pass mark (0.2 eV and 25%, with differences under 50% off and 85% right in sign). RPBE met it. Trends between faces are barely tested. No measured case had a halogen, a precursor or a large ligand, or was on Mo or a silicide.", "A random 162 steps were searched again on PET-MAD alone, about three times as hard and from another seed. In rev-vdW-DF2 its top was over 0.1 eV lower (about 14% of a typical barrier) in 24, and that much higher in 11. Only 10 of the lower ones were converged saddles that lead to the products, and those were at most 0.5 eV lower.", "As a test of the program alone, VASP made r²SCAN+rVV10 single points on the same structures for 1099 steps of smaller fragments without spin. Its barriers differed from our DFT code's by a mean 0.004 eV (0.6% of their mean size), and by at most 0.03."], "outcome": "The top is a saddle that was converged on DFT's forces, with a negative curvature along its mode. DFT relaxations from its two sides gave the structures before and after it. Those could stop at 0.05 eV/Å, so either may be a shelf and no true minimum.", "top_above_the_reactants_eV": {"rev-vdW-DF2": 0.29, "r²SCAN+rVV10": 0.53, "optB88-vdW": 0.15, "RPBE": 0.64, "range": "0.49 eV, 122% of their mean size (0.38 eV without RPBE)"}, "reaction_energy_eV": {"rev-vdW-DF2": -0.55, "r²SCAN+rVV10": -0.32, "optB88-vdW": -0.67, "RPBE": -0.16, "range": "0.51 eV, 120% of their mean size (0.35 eV without RPBE)", "signs": "agree"}, "rates": {"about": "By transition-state theory, at kT/h over the highest in free energy of the top and the two sides, with no tunnelling, diffusion or count of equivalent paths. Where two fragments meet, a constant is per site, and is to be multiplied by both coverages. The adsorbate's atoms vibrate harmonically on a rigid slab, with imaginary modes and those under 50 cm⁻¹ raised to that, which understates the entropy of what is loosely bound.", "°C": [200, 300, 400], "forward": {"rev-vdW-DF2_zero_point_change_to_the_top_eV": -0.06, "rev-vdW-DF2_prefactor_over_the_top_at_300_°C_per_s": "2.3e+11", "log10_rate_constant_per_s": {"rev-vdW-DF2": [8.9, 9.3, 9.7], "r²SCAN+rVV10": [6.4, 7.3, 7.9], "optB88-vdW": [10.4, 10.6, 10.7], "RPBE": [5.2, 6.3, 7.0], "range": [5.2, 4.3, 3.7], "range_without_RPBE": [4.0, 3.3, 2.8]}}, "backward": {"rev-vdW-DF2_zero_point_change_to_the_top_eV": 0.01, "rev-vdW-DF2_prefactor_over_the_top_at_300_°C_per_s": "7.5e+12", "log10_rate_constant_per_s": {"rev-vdW-DF2": [3.8, 5.4, 6.6], "r²SCAN+rVV10": [3.7, 5.3, 6.5], "optB88-vdW": [4.0, 5.6, 6.7], "RPBE": [4.2, 5.7, 6.8], "range": [0.5, 0.4, 0.3], "range_without_RPBE": [0.3, 0.3, 0.2]}}}, "in_rev-vdW-DF2": {"apart": {"acac*": "O to 1 Al (×2)", "CH3CCHC(CH3)O*": "C to 1 Al and 1 Cu; C to 1 Al; O to 1 Al", "O*": "O to 2 Al"}, "along_the_path": {"before": {"eV_against_the_top_on_the_structures_mesh": -0.18, "parting_C5–O6_Å": 1.54, "bonded": "C to 1 Al; O to 2 Al; O to 1 Al"}, "top": {"eV_against_the_top_on_the_structures_mesh": 0.0, "parting_C5–O6_Å": 1.98, "bonded": "C to 1 Al; O to 2 Al; O to 1 Al"}, "after": {"eV_against_the_top_on_the_structures_mesh": -0.44, "parting_C5–O6_Å": 3.29, "bonded": "C to 1 Al; O to 2 Al; O to 1 Al"}}, "at_the_top": {"bonds_to_the_slab_Å": {"C5–Al(s)": [2.07], "O6–Al(s)": [1.83, 1.87], "O14–Al(s)": [1.79]}, "own_bonds_Å": {"C1–C5": 1.51, "C5–C7": 1.44, "C7–C9": 1.38, "C9–C10": 1.5, "C9–O14": 1.32}, "bader_charge_e": -2.53, "bader_charges_e": {"C1": 0.03, "C5": -0.42, "O6": -1.45, "C7": -0.04, "C9": 0.64, "C10": 0.02, "O14": -1.38}, "work_function_eV": {"clean": 4.09, "with_it": 3.88}, "largest_move_of_a_slab_atom_Å": 0.65, "wavenumbers_cm-1": "260i 66 93 114 143 157 208 227 246 264 313 369 401 454 513 526 593 597 810 912 942 971 1009 1011 1072 1182 1236 1335 1345 1369 1406 1414 1417 1424 1529 2885 2935 2943 2972 2983 3013 3043", "structure_Å": "C1 0.00 0.00 2.90; H2 0.79 0.03 3.67; H3 0.11 -0.93 2.31; H4 -0.98 -0.06 3.41; C5 -0.01 1.24 2.05; O6 1.80 0.99 1.30; C7 0.16 2.45 2.81; H8 0.83 2.40 3.67; C9 -0.54 3.63 2.68; C10 -0.34 4.76 3.64; H11 -1.28 4.96 4.18; H12 -0.10 5.68 3.08; H13 0.46 4.56 4.36; O14 -1.49 3.83 1.78; Al(s) -1.04 1.10 0.27; Al(s) 2.05 2.41 0.16; Al(s) 2.21 -0.55 0.31; Al(s) -1.41 4.60 0.16"}}, "run_times": ["a search for a fragment's poses with the learned potential PET-MAD (129 atoms): 1,356 s on 16 vCPUs (AMD EPYC).", "a search for a step's saddles with the learned potential PET-MAD (129 atoms): 3,138 s on 16 vCPUs (Intel Xeon).", "rev-vdW-DF2 search for a saddle and its ends in our DFT code, with the learned potential PET-MAD choosing the steps (129 atoms): 502 s on 16 vCPUs (AMD EPYC).", "rev-vdW-DF2 relaxation of a slab in our DFT code (115 atoms): 109 s on 16 vCPUs (Intel Xeon).", "rev-vdW-DF2 single point on a slab in our DFT code, with a search for lower electronic states, 3 runs (115 to 129 atoms): 36 to 521 s each on 16 vCPUs (AMD EPYC).", "r²SCAN+rVV10 single point on a slab in our DFT code, with a search for lower electronic states, 2 runs (115 to 129 atoms): 228 to 494 s each on 16 vCPUs (AMD EPYC, Intel Xeon).", "optB88-vdW single point on a slab in our DFT code, with a search for lower electronic states, 2 runs (115 to 129 atoms): 135 to 166 s each on 16 vCPUs (Intel Xeon).", "RPBE single point on a slab in our DFT code, with a search for lower electronic states, 2 runs (115 to 129 atoms): 54 to 85 s each on 16 vCPUs (AMD EPYC).", "searches for saddles and their ends with a learned potential, and not DFT (129 atoms): 30 s on one shared H100.", "rev-vdW-DF2 force constants of an adsorbate by finite differences in our DFT code, 3 runs (129 atoms): 1,072 to 1,992 s each on 16 vCPUs (Intel Xeon)."]}